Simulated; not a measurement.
{"material": "Sn(100) on Mo-ended MoC(0001) (tungsten carbide structure)", "family": "metal films on conducting carbides and nitrides", "design": {"metal": "Sn(100)", "substrate": "MoC(0001):Mo"}, "interface": "Sn(100) on Mo-ended MoC(0001) (tungsten carbide structure)", "metal_structure": "β-tin", "model": "A clean film on a clean face, at 0 K. It is strained to a common cell with at least six of its atoms to a layer, and never to a smaller one or a multiple of that, even where the two lattices match, so it usually meets the face at many different sites. The work of adhesion is the work to part them, or twice the metal's surface energy if that is less. The contact angle follows from it by the Young–Dupré equation.", "method": "r²SCAN+rVV10 with PAW at 450 eV, in the DFT code. The learned potential PET-MAD searched for the face's reconstruction and the film's placing, and DFT relaxed the lowest that it found, with the ceramic's lower half held and the film's outer layers rigid. There is no dipole correction. Each material's crystal and surface energy, and an insulator's band edges, were calculated once beforehand, and aren't among this design's timed runs.", "check_against_measurements": {"summary": "The work of adhesion was compared with published wetting, mostly read at second hand (Samsonov 1980, Xiao 1996, Nicholas 1998, Frage 2002, and others). Nearly all is of liquid drops, whose works were divided by 0.78, the median ratio of the liquids' measured tensions to the calculated surface energies. Only six pairs on these crystals were scored, too few for a verdict. Changes between Ag, Cu, Co and Ni on TiN were 0.89 J/m² off, against 1.68 for predicting none. The one change of substrate was 2.7 J/m² off, against a single doubtful angle for Co on ZrN, so the least change is supported only for a change of metal. On TiN and TiC, Ag, Cu, Co and Sn came out 0.5 to 1.2 J/m² too high. Pairs that reacted in the laboratory or were disputed were left out, though some are allowed here, such as Co on TiC. The angle was not scored, and the height is unchecked. Those six are all on the rock salt structure. Two that were found later, Cu on Mo₂C and Ag on Ti₂SnC, were missed by 0.1 and 0.2 J/m². The second was calculated to wet fully, so its value is just twice silver's surface energy. The other structures are unchecked, as are films of Sb, Bi and compounds.", "properties": {"work of adhesion": {"bar": "missed, with an error in a change of 1.30 J/m² where at most 0.45 was allowed, on 4 independent changes where 8 were needed", "least_change_taken_as_resolved": "1.5 J/m²"}}}, "known_limit": "The work to part is the strained film's, while the metal's surface energy is the unstrained one. The contact angle, the cap on the work of adhesion and any interface energy therefore mix the two, and may be biased where the strain changes the film's area by over 5%, as it does in this cell. The size of that bias wasn't calculated.", "warnings": ["This face's ending names its highest atoms, or an ionic crystal's highest cation, which needn't make up its whole outer plane."], "caution": "Some of these results are doubtful; see the notes after them.", "work_of_adhesion_J_per_m2": 1.19, "work_to_part_J_per_m2": 3.17, "work_to_part_before_sides_relax_J_per_m2": 3.41, "work_to_part_by_PET_MAD_J_per_m2": 2.94, "given_back_as_sides_relax_J_per_m2": {"film": 0.2, "ceramic": 0.03}, "contact_angle_degrees": 0, "metal_surface_energy_J_per_m2": 0.59, "ceramic_surface_energy_mean_of_both_faces_J_per_m2": 5.04, "first_layer_above_highest_ceramic_atom_angstrom": 2.35, "first_layer_to_nearest_ceramic_atom": {"Sn–Mo": {"least_angstrom": 2.79, "mean_angstrom": 2.83, "film_atoms": 10, "film_atoms_near_the_least": 10, "near_means_within_angstrom": 0.35}, "Sn–C": {"least_angstrom": 3.72, "mean_angstrom": 3.87, "film_atoms": 10, "film_atoms_near_the_least": 10, "near_means_within_angstrom": 0.35}}, "in_the_top_angstrom_of_a_cell_of_the_bare_face": "1 Mo", "area_angstrom2": 87.8, "film_principal_strains": [-0.0094, -0.0428], "angle_as_laid_between_film_shortest_in_plane_bond_and_face_shortest_repeat_degrees": 14.6, "k_mesh": [4, 2, 1], "crystals": ["MoC is indexed in P-6m2, with a = 2.906 Å, c = 2.815 Å, as DFT relaxed it. It started from the Materials Project's entry mp-2305, which PET-MAD relaxed first."], "structure_relaxed_by_PET_MAD": {"cell_angstrom": [[-2.906, 5.033, 0.0], [-13.077, -7.55, 0.0], [0.0, 0.0, 29.116]], "elements": ["Mo", "Mo", "Mo", "Mo", "Mo", "Mo", "Mo", "Mo", "Mo", "Mo", "Mo", "Mo", "C", "C", "C", "C", "C", "C", "C", "C", "C", "C", "C", "C", "Mo", "Mo", "Mo", "Mo", "Mo", "Mo", "Mo", "Mo", "Mo", "Mo", "Mo", "Mo", "C", "C", "C", "C", "C", "C", "C", "C", "C", "C", "C", "C", "Mo", "Mo", "Mo", "Mo", "Mo", "Mo", "Mo", "Mo", "Mo", "Mo", "Mo", "Mo", "C", "C", "C", "C", "C", "C", "C", "C", "C", "C", "C", "C", "Sn", "Sn", "Sn", "Sn", "Sn", "Sn", "Sn", "Sn", "Sn", "Sn", "Sn", "Sn", "Sn", "Sn", "Sn", "Sn", "Sn", "Sn", "Sn", "Sn", "Sn", "Sn", "Sn", "Sn", "Sn", "Sn", "Sn", "Sn", "Sn", "Sn", "Sn", "Sn", "Sn", "Sn", "Sn", "Sn", "Sn", "Sn", "Sn", "Sn"], "positions_angstrom": [[-13.08, -2.5, 12.193], [-11.644, -5.044, 12.226], [-10.164, -2.524, 12.239], [-8.736, -0.017, 12.183], [-11.615, 0.001, 12.237], [-7.269, -2.526, 12.181], [-5.81, -0.005, 12.245], [-4.329, 2.538, 12.234], [-7.252, 2.51, 12.246], [-2.884, 0.025, 12.203], [-1.425, 2.51, 12.166], [-2.893, 5.028, 12.163], [-13.078, -4.188, 10.843], [-14.537, -1.676, 10.839], [-10.175, -4.201, 10.876], [-8.716, -1.681, 10.86], [-11.63, -1.685, 10.877], [-10.166, 0.84, 10.856], [-5.792, -1.675, 10.868], [-4.36, 0.839, 10.872], [-7.253, 0.842, 10.868], [-5.812, 3.362, 10.875], [-1.452, 0.834, 10.83], [-2.904, 3.346, 10.826], [-13.076, -2.514, 9.414], [-11.624, -5.03, 9.418], [-10.174, -2.519, 9.427], [-8.715, 0.001, 9.413], [-8.721, -5.034, 9.426], [-7.262, -2.516, 9.413], [-5.808, 0.002, 9.427], [-4.363, 2.515, 9.419], [-4.355, -2.515, 9.427], [-2.91, -0.002, 9.418], [-1.453, 2.516, 9.4], [-0.001, -0.001, 9.399], [-13.077, -4.194, 8.069], [-11.624, -6.711, 8.069], [-10.171, -4.194, 8.069], [-8.718, -1.678, 8.069], [-11.624, -1.678, 8.069], [-7.265, -4.194, 8.069], [-5.812, -1.678, 8.069], [-4.359, 0.839, 8.069], [-7.265, 0.839, 8.069], [-2.906, -1.678, 8.069], [-1.453, 0.839, 8.069], [-2.906, 3.356, 8.069], [-13.077, -2.516, 6.581], [-11.624, -5.032, 6.581], [-10.171, -2.516, 6.581], [-8.718, 0.001, 6.581], [-8.718, -5.032, 6.581], [-7.265, -2.516, 6.581], [-5.812, 0.001, 6.581], [-4.359, 2.518, 6.581], [-4.359, -2.516, 6.581], [-2.906, 0.001, 6.581], [-14.53, -5.032, 6.581], [-13.077, -7.549, 6.581], [-13.076, -4.193, 5.5], [-11.623, -6.71, 5.5], [-10.17, -4.193, 5.5], [-8.717, -1.677, 5.5], [-11.623, -1.677, 5.5], [-7.264, -4.193, 5.5], [-5.811, -1.677, 5.5], [-4.358, 0.84, 5.5], [-7.264, 0.84, 5.5], [-2.905, -1.677, 5.5], [-1.452, 0.84, 5.5], [-2.905, 3.357, 5.5], [-8.818, 3.243, 14.568], [-11.434, 1.731, 14.59], [-13.198, -0.858, 14.593], [-16.36, -1.131, 14.519], [-18.737, -4.037, 14.578], [-7.42, 0.701, 14.573], [-10.035, -0.83, 14.594], [-11.895, -3.418, 14.576], [-15.597, -4.04, 14.509], [-17.341, -6.63, 14.583], [-4.656, 1.338, 17.622], [-7.51, 0.347, 17.592], [-10.128, -1.203, 17.599], [-12.488, -3.22, 17.551], [-15.367, -4.27, 17.512], [-8.472, 3.124, 17.597], [-11.1, 1.615, 17.59], [-13.383, -0.38, 17.614], [-16.273, -1.438, 17.488], [-18.64, -3.381, 17.573], [-8.257, 2.981, 20.682], [-10.872, 1.471, 20.682], [-13.488, -0.039, 20.682], [-16.103, -1.549, 20.682], [-18.718, -3.059, 20.682], [-7.458, 0.087, 20.682], [-10.073, -1.423, 20.682], [-12.689, -2.933, 20.682], [-15.304, -4.443, 20.682], [-17.919, -5.953, 20.682], [-5.496, 1.22, 23.616], [-8.112, -0.29, 23.616], [-10.727, -1.8, 23.616], [-13.342, -3.31, 23.616], [-15.958, -4.82, 23.616], [-7.603, 3.359, 23.616], [-10.219, 1.849, 23.616], [-12.834, 0.339, 23.616], [-15.449, -1.171, 23.616], [-18.065, -2.681, 23.616]]}, "structure_relaxed_by_DFT": {"cell_angstrom": [[-2.906, 5.033, 0.0], [-13.077, -7.55, 0.0], [0.0, 0.0, 29.116]], "elements": ["Mo", "Mo", "Mo", "Mo", "Mo", "Mo", "Mo", "Mo", "Mo", "Mo", "Mo", "Mo", "C", "C", "C", "C", "C", "C", "C", "C", "C", "C", "C", "C", "Mo", "Mo", "Mo", "Mo", "Mo", "Mo", "Mo", "Mo", "Mo", "Mo", "Mo", "Mo", "C", "C", "C", "C", "C", "C", "C", "C", "C", "C", "C", "C", "Mo", "Mo", "Mo", "Mo", "Mo", "Mo", "Mo", "Mo", "Mo", "Mo", "Mo", "Mo", "C", "C", "C", "C", "C", "C", "C", "C", "C", "C", "C", "C", "Sn", "Sn", "Sn", "Sn", "Sn", "Sn", "Sn", "Sn", "Sn", "Sn", "Sn", "Sn", "Sn", "Sn", "Sn", "Sn", "Sn", "Sn", "Sn", "Sn", "Sn", "Sn", "Sn", "Sn", "Sn", "Sn", "Sn", "Sn", "Sn", "Sn", "Sn", "Sn", "Sn", "Sn", "Sn", "Sn", "Sn", "Sn", "Sn", "Sn"], "positions_angstrom": [[-13.081, -2.494, 12.232], [-11.642, -5.036, 12.249], [-10.163, -2.532, 12.283], [-8.742, -0.011, 12.229], [-11.618, 0.003, 12.275], [-7.257, -2.506, 12.23], [-5.802, 0.0, 12.272], [-4.338, 2.541, 12.253], [-7.236, 2.512, 12.279], [-2.897, 0.03, 12.233], [-1.438, 2.51, 12.216], [-2.912, 5.03, 12.216], [-13.078, -4.184, 10.891], [-14.536, -1.673, 10.89], [-10.175, -4.201, 10.917], [-8.72, -1.684, 10.906], [-11.626, -1.683, 10.918], [-10.173, 0.847, 10.902], [-5.792, -1.677, 10.916], [-4.363, 0.846, 10.909], [-7.262, 0.838, 10.921], [-5.81, 3.365, 10.913], [-1.452, 0.841, 10.875], [-2.9, 3.354, 10.883], [-13.076, -2.514, 9.43], [-11.623, -5.031, 9.434], [-10.171, -2.518, 9.443], [-8.718, -0.0, 9.433], [-8.718, -5.033, 9.442], [-7.264, -2.516, 9.433], [-5.81, 0.002, 9.442], [-4.36, 2.518, 9.435], [-4.354, -2.516, 9.444], [-2.906, 0.002, 9.43], [-1.452, 2.518, 9.424], [0.001, 0.001, 9.424], [-13.077, -4.194, 8.069], [-11.624, -6.711, 8.069], [-10.171, -4.194, 8.069], [-8.718, -1.678, 8.069], [-11.624, -1.678, 8.069], [-7.265, -4.194, 8.069], [-5.812, -1.678, 8.069], [-4.359, 0.839, 8.069], [-7.265, 0.839, 8.069], [-2.906, -1.678, 8.069], [-1.453, 0.839, 8.069], [-2.906, 3.356, 8.069], [-13.077, -2.516, 6.581], [-11.624, -5.032, 6.581], [-10.171, -2.516, 6.581], [-8.718, 0.001, 6.581], [-8.718, -5.032, 6.581], [-7.265, -2.516, 6.581], [-5.812, 0.001, 6.581], [-4.359, 2.518, 6.581], [-4.359, -2.516, 6.581], [-2.906, 0.001, 6.581], [-14.53, -5.032, 6.581], [-13.077, -7.549, 6.581], [-13.076, -4.193, 5.5], [-11.623, -6.71, 5.5], [-10.17, -4.193, 5.5], [-8.717, -1.677, 5.5], [-11.623, -1.677, 5.5], [-7.264, -4.193, 5.5], [-5.811, -1.677, 5.5], [-4.358, 0.84, 5.5], [-7.264, 0.84, 5.5], [-2.905, -1.677, 5.5], [-1.452, 0.84, 5.5], [-2.905, 3.357, 5.5], [-8.739, 3.235, 14.646], [-11.398, 1.711, 14.632], [-13.262, -0.865, 14.623], [-16.418, -1.155, 14.608], [-18.629, -3.927, 14.641], [-7.432, 0.643, 14.63], [-10.078, -0.89, 14.645], [-12.0, -3.459, 14.639], [-15.504, -3.983, 14.604], [-17.324, -6.569, 14.638], [-4.615, 1.33, 17.611], [-7.471, 0.308, 17.611], [-10.083, -1.202, 17.606], [-12.445, -3.198, 17.626], [-15.335, -4.265, 17.596], [-8.471, 3.076, 17.604], [-11.084, 1.585, 17.612], [-13.392, -0.399, 17.602], [-16.28, -1.452, 17.589], [-18.656, -3.415, 17.62], [-8.255, 2.965, 20.703], [-10.87, 1.455, 20.703], [-13.486, -0.055, 20.703], [-16.101, -1.565, 20.703], [-18.717, -3.075, 20.703], [-7.456, 0.071, 20.703], [-10.071, -1.439, 20.703], [-12.687, -2.949, 20.703], [-15.302, -4.459, 20.703], [-17.918, -5.969, 20.703], [-5.494, 1.204, 23.637], [-8.11, -0.306, 23.637], [-10.725, -1.816, 23.637], [-13.341, -3.326, 23.637], [-15.956, -4.836, 23.637], [-7.601, 3.343, 23.637], [-10.217, 1.833, 23.637], [-12.832, 0.323, 23.637], [-15.448, -1.187, 23.637], [-18.063, -2.697, 23.637]]}, "work_of_adhesion_is_capped": "The calculated work to part is larger than the metal's own work of cohesion, so the work of adhesion is the latter. The work to part is the interface's, and a margin of under about 0.1 J/m² doesn't settle which would break first.", "notes_on_the_results": {"warnings": ["The first layer's atoms have moved sideways against one another by 0.7 Å in rms, so that layer has turned or rearranged under the rest of the film, and the results are for that structure. In PET-MAD this placing takes 2.94 J/m² to part, against a median of 2.94 for all 16."]}, "run_times": ["search of a film's placings with PET-MAD (112 atoms): 72 s on 16 vCPUs (Intel Xeon).", "r²SCAN+rVV10 relaxation of a slab, 5 runs (40 to 112 atoms): 81 to 300 s each on 16 vCPUs (AMD EPYC)."]}